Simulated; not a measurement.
{"step": "AlCpI2* → AlCpI* + I*", "abbreviations": {"Cp": "cyclopentadienyl, C5H5"}, "face": "NiAl(100)", "about": "Part of a network of reactions for the thermal atomic layer deposition of NiAl on itself. The slab was cut from the crystal at rev-vdW-DF2's lattice (a = 2.881 Å), and is 8.6 Å thick, with its lowest 57% of atoms held and Al outermost. In rev-vdW-DF2 its surface energy is 26% above that of the lowest face that was tried, (110), at chemical potentials midway between those of the film's equilibria with its two neighbouring solids. In rev-vdW-DF2's tests of this slab with Cl, CO and an adatom, a finer k-mesh than the energies' moved an energy of adsorption by up to 0.02 eV (1.4%), a wider cell (where the site was the same) by 0.007 eV (0.4%), and more held layers by 0.03 eV (1.9%), where the percentages are of those energies' mean size.", "method": "Plane-wave PAW DFT in our DFT code. rev-vdW-DF2 made the structures and vibrations, from starts that learned potentials proposed, and r²SCAN+rVV10, optB88-vdW and RPBE are single points on those structures. optB88-vdW is close kin to rev-vdW-DF2, so their agreement shows little, and RPBE has no dispersion, so it binds large fragments too weakly. A star marks what is adsorbed. Each fragment is alone in its cell on a clean face, where a film that grows is crowded and rough. Energies are electronic, with no zero-point energy unless they say so. The slab is Al48Ni36, with its lowest 48 atoms held, in a cell of 1.00 nm² by 27.5 Å, with a dipole correction. Its k-mesh is 2×2 shifted for structures and 3×3 shifted for energies, which are extrapolated from a Gaussian smearing of 0.2 eV. Each energy had a search for lower electronic states. rev-vdW-DF2's also tested for a magnet, and the other methods have spin only where it found one. Wavenumbers are with the slab held still, so by the reduced mass the stretch of a bond to one of its atoms is too low, by up to about half where that atom is much the lighter. Reactants and products are each at their lowest found, and apart, from runs that aren't among those timed here. Free molecules and solids were relaxed in rev-vdW-DF2 too, in cells and meshes of their own, and each method has one cutoff for them and the slab. Atoms count as bonded within 1.22 times the sum of their covalent radii plus 0.1 Å, and hollows of different stacking aren't told apart.", "search": "The learned potential PET-MAD began 18 scans and 40 guesses with the bonds half made, and refined the lowest, which it also tried at 24 other places. Another learned potential climbed from 32 copies of the lowest tops. DFT tried 3 of the lowest paths, and a lower one may exist. Moves between sites and conformers are taken to be faster than the step. One calculator jumped between all these structures, which is the likely cause of any warning on its trajectory's energy.", "known_errors": ["Against 15 barriers of small molecules on Ru, Rh, Ir and NiAl, derived from measurements (three are those of functionals that match molecular beams, one of them RPBE), the mean absolute error was 0.41 eV (46% of the mean size) in rev-vdW-DF2, 0.50 (55%) in r²SCAN+rVV10, 0.35 (39%) in optB88-vdW and 0.16 (18%) in RPBE. On average rev-vdW-DF2 put the 7 from the gas 0.56 eV (77%) too low, the 5 splittings on the surface 0.29 eV (31%) too low and the 3 recombinations 0.28 eV (22%) too high. In rev-vdW-DF2, 29 differences between them of over 0.2 eV (0.87 on average) were 58% off, and 86% had the right sign. So rev-vdW-DF2 missed our pass mark (0.2 eV and 25%, with differences under 50% off and 85% right in sign). RPBE met it. Trends between faces are barely tested. No measured case had a halogen, a precursor or a large ligand, or was on Mo or a silicide.", "In all 26 whole reactions that were checked against tabulated enthalpies (of metal halides, carbonyls and RuO₄), all four methods put the way from the gaseous precursor to the film too far uphill, by a mean 1.6 to 1.9 eV a molecule (47% to 57% of the mean size). Their spread doesn't show this error, and how it's shared among the steps is unknown.", "A random 162 steps were searched again on PET-MAD alone, about three times as hard and from another seed. In rev-vdW-DF2 its top was over 0.1 eV lower (about 14% of a typical barrier) in 24, and that much higher in 11. Only 10 of the lower ones were converged saddles that lead to the products, and those were at most 0.5 eV lower.", "As a test of the program alone, VASP made r²SCAN+rVV10 single points on the same structures for 1099 steps of smaller fragments without spin. Its barriers differed from our DFT code's by a mean 0.004 eV (0.6% of their mean size), and by at most 0.03."], "outcome": "The top is a saddle that was converged on DFT's forces, with a negative curvature along its mode. DFT relaxations from its two sides gave the structures before and after it. Those could stop at 0.05 eV/Å, so either may be a shelf and no true minimum. The Al–I distance is already 3.46 Å in the minimum before this saddle, which is past what counts as a bond. DFT also followed that first stretch, and its top lies 0.01 eV lower in rev-vdW-DF2.", "top_above_the_reactants_eV": {"rev-vdW-DF2": 0.1, "r²SCAN+rVV10": 0.12, "optB88-vdW": 0.11, "RPBE": 0.09, "range": "0.03 eV, 29% of their mean size (0.02 eV without RPBE)"}, "top_above_the_free_molecule_eV": {"rev-vdW-DF2": -3.39, "r²SCAN+rVV10": -3.36, "optB88-vdW": -3.52, "RPBE": -1.69, "range": "1.83 eV, 61% of their mean size (0.16 eV without RPBE)", "signs": "agree"}, "reaction_energy_eV": {"rev-vdW-DF2": -0.43, "r²SCAN+rVV10": -0.51, "optB88-vdW": -0.36, "RPBE": -0.31, "range": "0.20 eV, 50% of their mean size (0.15 eV without RPBE)", "signs": "agree"}, "rates": {"about": "By transition-state theory, at kT/h over the highest in free energy of the top and the two sides, with no tunnelling, diffusion or count of equivalent paths. Where two fragments meet, a constant is per site, and is to be multiplied by both coverages. The adsorbate's atoms vibrate harmonically on a rigid slab, with imaginary modes and those under 50 cm⁻¹ raised to that, which understates the entropy of what is loosely bound.", "°C": [200, 300, 400], "forward": {"rev-vdW-DF2_zero_point_change_to_the_top_eV": -0.01, "rev-vdW-DF2_prefactor_over_the_top_at_300_°C_per_s": "2.6e+12", "log10_rate_constant_per_s": {"rev-vdW-DF2": [11.5, 11.6, 11.8], "r²SCAN+rVV10": [11.2, 11.4, 11.6], "optB88-vdW": [11.4, 11.6, 11.7], "RPBE": [11.6, 11.7, 11.8], "range": [0.4, 0.3, 0.2], "range_without_RPBE": [0.3, 0.2, 0.2]}}, "backward": {"rev-vdW-DF2_zero_point_change_to_the_top_eV": 0.0, "rev-vdW-DF2_prefactor_over_the_top_at_300_°C_per_s": "1.8e+12", "log10_rate_constant_per_s": {"rev-vdW-DF2": [6.6, 7.6, 8.3], "r²SCAN+rVV10": [5.6, 6.7, 7.6], "optB88-vdW": [7.3, 8.2, 8.8], "RPBE": [8.0, 8.8, 9.3], "range": [2.4, 2.1, 1.7], "range_without_RPBE": [1.7, 1.5, 1.2]}}, "from_the_gas": {"about": "Of an ideal gas that is trapped at every collision, and then either leaves or takes this step, on 15 sites a nm².", "collisions_per_site_and_s_at_10_Pa": [4300.0, 3900.0, 3600.0], "log10_chance_per_collision": {"rev-vdW-DF2": [0.0, 0.0, 0.0], "r²SCAN+rVV10": [0.0, 0.0, 0.0], "optB88-vdW": [0.0, 0.0, 0.0], "RPBE": [0.0, 0.0, 0.0], "range": [0.0, 0.0, 0.0], "range_without_RPBE": [0.0, 0.0, 0.0]}}}, "in_rev-vdW-DF2": {"apart": {"AlCpI2*": "Al to 1 Al; C to 1 Al (×4); I to 1 Al", "AlCpI*": "Al to 3 Al; C to 1 Al (×4); I to 1 Al", "I*": "I to 2 Al"}, "along_the_path": {"before": {"eV_against_the_top_on_the_structures_mesh": -0.02, "parting_Al1–I13_Å": 3.46, "bonded": "Al to 1 Al; C to 1 Al (×4); I to 2 Al"}, "top": {"eV_against_the_top_on_the_structures_mesh": 0.0, "parting_Al1–I13_Å": 3.68, "bonded": "Al to 2 Al; C to 1 Al (×4); I to 2 Al"}, "after": {"eV_against_the_top_on_the_structures_mesh": -0.21, "parting_Al1–I13_Å": 4.53, "bonded": "Al to 2 Al; C to 1 Al (×4); I to 2 Al"}}, "at_the_top": {"bonds_to_the_slab_Å": {"Al1–Al(s)": [2.65, 3.02], "C2–Al(s)": [2.04], "C4–Al(s)": [2.05], "C6–Al(s)": [2.04], "C10–Al(s)": [2.03], "I13–Al(s)": [2.67, 3.22]}, "own_bonds_Å": {"C2–C4": 1.56, "C4–C6": 1.56, "Al1–C8": 2.0, "C6–C8": 1.54, "C2–C10": 1.56, "C8–C10": 1.54, "Al1–I12": 2.54}, "bader_charge_e": -3.19, "bader_charges_e": {"Al1": 1.25, "C2": -0.61, "C4": -0.61, "C6": -0.61, "C8": -0.63, "C10": -0.59, "I12": -0.72, "I13": -0.65}, "work_function_eV": {"clean": 4.22, "with_it": 4.89}, "largest_move_of_a_slab_atom_Å": 0.15, "wavenumbers_cm-1": "18i 22 23 40 72 93 115 173 180 232 263 357 368 420 469 529 614 665 705 775 831 877 891 922 928 976 992 999 1038 1121 1133 1177 1187 1211 2837 2898 2918 2939 2957", "structure_Å": "Al1 0.00 0.00 2.34; C2 -4.04 1.44 1.88; H3 -4.72 1.43 2.75; C4 -3.19 2.74 1.86; H5 -3.47 3.40 2.70; C6 -1.71 2.27 1.98; H7 -1.08 3.00 2.52; C8 -1.77 0.88 2.65; H9 -1.94 0.98 3.75; C10 -3.01 0.27 1.98; H11 -3.41 -0.60 2.53; I12 1.57 -0.75 4.19; I13 -1.47 -3.37 2.52; Al(s) -0.26 -1.84 -0.04; Al(s) 1.29 0.50 0.07; Al(s) -5.08 1.35 0.12; Al(s) -3.47 3.72 0.08; Al(s) -1.10 2.14 0.04; Al(s) -2.70 -0.26 0.04; Al(s) -1.90 -4.23 0.02"}}, "notes": ["No barrier was sought between the gas and its adsorbed state."], "doubts": ["Some of these results are doubtful; see the notes after them."], "notes_on_the_results": {"doubts": ["AlCpI2* has a ring that lies on the slab, and holds its Al by only one carbon, so it's well on the way to splitting.", "AlCpI* has a ring that lies on the slab, and holds its Al by only one carbon, so it's well on the way to splitting."]}, "run_times": ["a search for a fragment's poses with the learned potential PET-MAD (97 atoms): 838 s on 16 vCPUs (AMD EPYC).", "a search for a step's saddles with the learned potential PET-MAD (97 atoms): 575 s on 16 vCPUs (Intel Xeon).", "rev-vdW-DF2 search for a saddle and its ends in our DFT code, with the learned potential PET-MAD choosing the steps, 3 runs (97 atoms): 319 to 858 s each on 16 vCPUs (AMD EPYC, Intel Xeon).", "rev-vdW-DF2 relaxation of a slab in our DFT code (84 atoms): 53 s on 16 vCPUs (Intel Xeon).", "rev-vdW-DF2 single point on a slab in our DFT code, with a search for lower electronic states, 3 runs (84 to 97 atoms): 37 to 256 s each on 16 vCPUs (AMD EPYC, Intel Xeon).", "r²SCAN+rVV10 single point on a slab in our DFT code, with a search for lower electronic states, 2 runs (84 to 97 atoms): 130 to 158 s each on 16 vCPUs (AMD EPYC).", "optB88-vdW single point on a slab in our DFT code, with a search for lower electronic states, 2 runs (84 to 97 atoms): 51 to 73 s each on 16 vCPUs (AMD EPYC, Intel Xeon).", "RPBE single point on a slab in our DFT code, with a search for lower electronic states, 2 runs (84 to 97 atoms): 44 to 47 s each on 16 vCPUs (Intel Xeon).", "searches for saddles and their ends with a learned potential, and not DFT (97 atoms): 17 s on one shared H100.", "rev-vdW-DF2 force constants of an adsorbate by finite differences in our DFT code, 3 runs (97 atoms): 284 to 1,353 s each on 16 vCPUs (AMD EPYC, Intel Xeon)."]}